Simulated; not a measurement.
{"formula": "La2Ni2I", "space_group": "P-6m2", "property": "Bader charges", "method": {"name": "r²SCAN+rVV10, with Bader's analysis of the density", "program": "our DFT code", "known_error": "In our tests on over 100 crystals, our DFT code's and VASP's mean charges of an element differed by 0.01 e in the median, and by about 0.3 e at most, in perchlorates, where our DFT code's match a calculation with all the electrons."}, "notes": ["Sites are numbered by element in the order of the structure's list, and are given only where an element's atoms differ by 0.05 e or more.", "A Bader charge is not an oxidation state: in a salt it's usually smaller, and in an alloy it also counts how the atoms share the space.", "Our own script averages the atoms' charges, and gives any maximum of the density on a bond between two like atoms of a non-metal or metalloid to those atoms.", "Electrons between the atoms, as in an electride, count as an atom's unless the density has a maximum there.", "The values leave out spin–orbit coupling."], "values": {"mean_charges_e": {"La": 1.34, "Ni": -0.92, "I": -0.84}, "charges_of_unlike_sites_e": {"Ni1": -0.89, "Ni2": -0.96}, "mean_basin_volumes_Å3": {"La": 24.7, "Ni": 18.5, "I": 41.4}}, "structure": {"cell": {"a": 4.097, "c": 8.808}, "sites": [["La", "2g", 0, 0, 0.209], ["Ni", "1c", "1/3", "2/3", 0], ["Ni", "1e", "2/3", "1/3", 0], ["I", "1d", "1/3", "2/3", 0.5]], "relaxed_in": "r²SCAN+rVV10", "starting_structure": "a calculated one from the Materials Project"}, "ground_state": {"method": "r²SCAN+rVV10", "program": "our DFT code", "energy_above_hull_meV_per_atom": 0, "magnetic_order": "none"}, "run_times": {"this_property": ["Our DFT code, r²SCAN+rVV10 single point with Bader charges (5 atoms, 864 k-points): 36 s on 4 vCPUs (AMD EPYC)."]}}